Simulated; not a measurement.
{"material": "A free film of anatase (I4₁/amd) TiO2 with (101) faces, 4 layers of cations thick, at its crystal's own lattice, bare", "series": ["A free film of TiO2, about 1.5 nm thick, at its crystal's own lattice, bare. What changes is the phase and its face.", "A free film of anatase (I4₁/amd) TiO2 with (101) faces, at its crystal's own lattice, bare. What changes is the thickness.", "A free film of anatase (I4₁/amd) TiO2 with (101) faces, 4 layers of cations thick, bare. What changes is the strain."], "method": "Plane-wave PAW DFT in VASP 6.6.1, with static nuclei and a 600 eV cutoff, on a neutral periodic film of Ti8O16 with 14 Å of vacuum and a dipole correction. It was cut from the crystal's r²SCAN+rVV10 structure (indexed on a cell of 3.775, 3.775 and 9.530 Å at 90.0°, 90.0° and 90.0°), with a face of 3.775 × 5.462 Å at 69.8°. Energies are on a 2×3 k-mesh that is shifted off Γ. Levels are on a 4×2 one with Γ, which can miss a band's edge, and so are HSE06's energies, as differences from r²SCAN+rVV10's. One-shot HSE06 is HSE06's energy and levels on r²SCAN+rVV10's orbitals, without self-consistency. There is no vibrational energy, substrate or electrode. The learned potential PET-MAD, with an electrostatic term of ours, relaxed 234 arrangements of a face on 2 cuts of the crystal, with the inside held, and then 15 whole films. With its steps, r²SCAN+rVV10 relaxed 1 structure. No larger cell was searched, and no other phase unless the film fell into it. Every atom was free, with no symmetry. The other functionals' values are single points on that structure and on its crystal's. By our own marks, a film keeps its phase if at most a twentieth of its middle layers' bonds break, as few are new, and as vectors they lie within 0.35 Å of the crystal's on average. A bond that moves by over 1.2 Å counts as broken.", "known_errors": ["r²SCAN+rVV10's bare surface energies, as means over Wulff shapes, against 17 measured on oxides, nearly all by calorimetry on powders: 28% off on average (our mark is 25%), and 7 are too large in size; the changes between them are 79% off (mark 50%), and 37 of 49 go the right way. This missed our marks. The measurements disagree too: monoclinic ZrO2 has 3.45 J/m² by its heat of solution (Radha et al., 2009), and 1.93 by that of adsorbing water (Drazin and Castro, 2015).", "r²SCAN+rVV10's shifts of the outer atoms, against 18 from diffraction on TiO2, Al2O3, MgO and ZnO: 64% off on average (our mark is 40%), and 12 are too large in size; 16 of 18 have the right sign. This missed our marks.", "The crystals' ionisation energies in HSE06, one-shot or self-consistent, against 9 from photoemission on oxides and GaN: 7% off on average (our mark is 10%), and 3 are too large in size; the changes between them are 71% off (mark 50%), and 24 of 27 go the right way. This missed our marks.", "A search with twice the effort, from another seed, found a lower form, by over 0.02 J/m², in 0 of 40 bare films that keep their phase. The largest gain was 0.00 J/m², or 0% of their mean surface energy.", "The records give the forms so found, but a film with no such start may have missed as much.", "In PBEsol, Quantum ESPRESSO's energies for each area differ from VASP's by 1.1% on average, in 82 of our bare films.", "On average over the 83 of our bare TiO2 films that had both, one-shot HSE06 differs from self-consistent HSE06 by 1.2% in the energy for each area, -0.04 eV (-0.4%) in the ionisation energy and +0.40 eV (+10.1%) in the gap.", "All these functionals put the anatase, brookite and α-PbO₂-type crystals under rutile, but calorimetry has the first two 27 and 7 meV per cation over it (Ranade et al., 2002), so comparisons of TiO2's phases are biased against rutile."], "thickness_at_the_crystal's_density_nm": 1.4, "r²SCAN+rVV10_phase": "Of the 30 bonds that its middle has as cut, it has broken 0, and it has made 0 new. As vectors they lie 0.13 Å from the crystal's. The coordination there is 5.9. So it keeps its phase.", "energies": {"about": "The film's energy over that of its crystal, for the area of its two faces, so it's their mean.", "surface_energy_J_per_m2": {"r²SCAN+rVV10": 0.844, "r²SCAN": 0.667, "PBEsol": 0.584, "LDA": 0.782, "one-shot HSE06": 0.575, "HSE06": 0.587, "spread_as_percent_of_the_main_value": 32}, "the_compound's_usual_phase": "rutile (P4₂/mnm)", "the_film's_energy_over_that_phase's_crystal_meV_per_cation": {"r²SCAN+rVV10": 250.4, "r²SCAN": 158.7, "PBEsol": 113.0, "LDA": 200.2, "one-shot HSE06": 83.2, "HSE06": 85.6}, "its_own_crystal's_part_of_that_meV_per_cation": {"r²SCAN+rVV10": -4.3, "r²SCAN": -42.5, "PBEsol": -63.4, "LDA": -35.8, "one-shot HSE06": -90.5, "HSE06": -91.7}}, "r²SCAN+rVV10_stress": {"about": "The film's stress beyond its crystal's, as the mean of its two faces. It's positive where a face would shrink, and x is along the cell's first axis.", "surface_stress_N_per_m": {"xx": 2.22, "yy": 0.43, "xy": -0.01}}, "levels_eV": {"the_top's_vacuum_over_the_bottom's": {"r²SCAN+rVV10": 0.0, "r²SCAN": 0.0, "PBEsol": 0.0, "LDA": 0.0, "HSE06": 0.0}, "about_the_edges": "Against the vacuum beside each face. The film's own edges are its last filled and first empty levels, wherever in the film they lie. The crystal's edges are those of the bulk, placed by the mean potential at the middle layers' cations, so they leave out surface states and confinement.", "the_film's_own_edges": {"r²SCAN+rVV10": {"top": {"ionisation_energy": 7.74, "electron_affinity": 5.0}, "bottom": {"ionisation_energy": 7.74, "electron_affinity": 5.0}, "gap": 2.74}, "one-shot HSE06": {"top": {"ionisation_energy": 8.43, "electron_affinity": 4.17}, "bottom": {"ionisation_energy": 8.43, "electron_affinity": 4.17}, "gap": 4.26}, "HSE06": {"top": {"ionisation_energy": 8.47, "electron_affinity": 4.59}, "bottom": {"ionisation_energy": 8.47, "electron_affinity": 4.59}, "gap": 3.88}}, "the_crystal's_edges": {"r²SCAN+rVV10": {"top": {"ionisation_energy": 7.74, "electron_affinity": 5.2}, "bottom": {"ionisation_energy": 7.74, "electron_affinity": 5.2}, "gap": 2.54}, "one-shot HSE06": {"top": {"ionisation_energy": 8.44, "electron_affinity": 4.38}, "bottom": {"ionisation_energy": 8.44, "electron_affinity": 4.38}, "gap": 4.05}, "HSE06": {"top": {"ionisation_energy": 8.47, "electron_affinity": 4.81}, "bottom": {"ionisation_energy": 8.48, "electron_affinity": 4.81}, "gap": 3.67}}}, "r²SCAN+rVV10_structure": {"about": "Coordinations are Hoppe's effective ones, with their weighted bond lengths. An anion's charge is Bader's, with its hydrogens'. A face's anions are those down to 1.2 Å under its outer layer of cations.", "space_group_within_0.05_A": "C2/m", "its_cut_leaves_two_like_faces": true, "the_crystal": {"coordination": 6.0, "bond_A": 1.945, "bader_charge_e": 2.36, "anions": ["4 O on 3 cations at 1.95 Å, -1.18 e"]}, "layers_of_cations_from_the_top": {"coordination": [5.1, 5.9, 5.9, 5.1], "bond_A": [1.917, 1.942, 1.942, 1.917], "bader_charge_e": [2.3, 2.35, 2.35, 2.3]}, "spacings_between_them_A": [3.511, 3.489, 3.511], "their_changes_from_the_crystal's_percent": [0.0, -0.6, 0.0], "each_face's_anions_and_any_foreign_ones_inside": {"top": ["1 O on 2 cations at 1.83 Å, -1.03 e", "2 O on 3 cations at 1.97 Å, -1.21 e"], "bottom": ["1 O on 2 cations at 1.83 Å, -1.03 e", "2 O on 3 cations at 1.97 Å, -1.21 e"]}, "cell_A": [[3.775, 0.0, 0.0], [1.887, 5.125, 0.0], [0.0, 0.0, 26.8]], "fractional_positions": {"O": "0.0856 0.8283 0.7387; 0.7907 0.4182 0.7141; 0.4328 0.1341 0.6864; 0.1484 0.7026 0.6500; 0.9286 0.1421 0.6101; 0.6379 0.7233 0.5751; 0.2843 0.4307 0.5551; 0.9950 0.0091 0.5207; 0.7796 0.4394 0.4793; 0.4903 0.0178 0.4449; 0.1367 0.7252 0.4249; 0.8459 0.3064 0.3899; 0.6258 0.7461 0.3500; 0.3414 0.3146 0.3136; 0.9835 0.0304 0.2859; 0.6884 0.6204 0.2613", "Ti": "0.2410 0.5174 0.7059; 0.9704 0.0589 0.6863; 0.0988 0.8015 0.5775; 0.8217 0.3560 0.5527; 0.9528 0.0925 0.4473; 0.6759 0.6470 0.4225; 0.8036 0.3898 0.3137; 0.5331 0.9312 0.2941"}}, "run_times": ["a crystal's r²SCAN+rVV10 relaxation in VASP, with steps from PET-MAD, 2 runs (6 atoms): 218 to 370 s each on 8 vCPUs (AMD EPYC, Intel Xeon).", "a search of the faces with the learned potential PET-MAD, 3 runs (24 atoms): 86 to 343 s each on 16 vCPUs (AMD EPYC).", "a film's r²SCAN+rVV10 relaxation in VASP, with steps from PET-MAD (24 atoms): 481 s on 16 vCPUs (Intel Xeon).", "relaxations with the learned potential PET-MAD (24 atoms): 19 s on 8 vCPUs (AMD EPYC).", "a film's single points in VASP, in r²SCAN+rVV10, r²SCAN, PBEsol and the LDA, with Bader's charges by critic2 (24 atoms): 494 s on 16 vCPUs (Intel Xeon).", "a film's one-shot HSE06 single point in VASP, after one in r²SCAN+rVV10 (24 atoms): 247 s on 16 vCPUs (AMD EPYC).", "a film's HSE06 single point in VASP, after one in r²SCAN+rVV10 (24 atoms): 4,934 s on 16 vCPUs (AMD EPYC).", "a crystal's single points in VASP, in r²SCAN+rVV10, r²SCAN, PBEsol and the LDA, with Bader's charges by critic2, 3 runs (6 atoms): 102 to 302 s each on 8 vCPUs (AMD EPYC, Intel Xeon).", "a crystal's one-shot HSE06 single point in VASP, after one in r²SCAN+rVV10, 3 runs (6 atoms): 72 to 351 s each on 8 vCPUs (AMD EPYC, Intel Xeon).", "a crystal's HSE06 single point in VASP, after one in r²SCAN+rVV10, 2 runs (6 atoms): 1,172 to 1,306 s each on 16 vCPUs (AMD EPYC).", "a crystal's HSE06 single point in VASP, after one in r²SCAN+rVV10 (6 atoms): 2,179 s on 32 vCPUs (AMD EPYC).", "a crystal's r²SCAN+rVV10 relaxation in VASP, with steps from PET-MAD, 2 runs (12 to 24 atoms): 394 to 976 s each on 16 vCPUs (AMD EPYC, Intel Xeon)."]}